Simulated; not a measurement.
{"formula": "RbLiPaS3", "space_group": "Cmcm", "property": "magnetic ordering temperature, exchange couplings and magnons", "method": {"name": "r²SCAN+rVV10 fit to collinear orders' energies, with a classical Monte Carlo", "program": "The DFT code and UppASD 6.0.2", "known_error": "Our tests had too few crystals with such spins to give its error."}, "notes": ["The couplings are from the energies of collinear orders, with the relaxed crystal held. 12 runs were made, in cells of up to 24 atoms. The k-meshes have 32 to 81 points.", "The Curie–Weiss temperature is much rougher than an ordering temperature, and can have the wrong sign where couplings compete.", "With the same couplings, quantum spins S would have mean-field and Curie–Weiss temperatures (S + 1)/S times as large as these classical ones.", "The remaining notes are on the crystal's structure and ground state.", "Few compounds of Pa have been made, so a missing competing phase is likelier than usual.", "A partly filled 5f shell has several states in r²SCAN, and a calculation can end in one that is up to 0.1 eV per atom above the lowest, with another gap and another ranking of the magnetic orders.", "r²SCAN puts the filled 5f levels of protactinium too high and the empty ones too low, so the real gap may be much wider than r²SCAN's.", "With spin–orbit coupling a gap in r²SCAN+rVV10 is usually too narrow, so it needn't be nearer the real one than the gap without.", "r²SCAN+rVV10 can choose the wrong magnetic order, or give one to a crystal that really has none."], "caution": "Some of these results are doubtful; see the notes after them.", "structure": {"cell": {"a": 4.128, "b": 14.064, "c": 10.629}, "sites": [["Rb", "4c", 0, 0.2607, 0.25], ["Li", "4c", 0, 0.5392, 0.25], ["Pa", "4a", 0, 0, 0], ["S", "4c", 0, 0.9486, 0.25], ["S", "8f", 0, 0.3778, 0.5534]], "relaxed_in": "r²SCAN+rVV10", "starting_structure": "a calculated one from the Open Quantum Materials Database"}, "values": {"neel_temperature_K": null}, "ground_state": {"method": "r²SCAN+rVV10", "program": "dft", "energy_above_hull_meV_per_atom": 0, "magnetic_order": "antiferromagnetic"}, "notes_on_the_results": {"notes": ["Those differ slightly, which adds to the error of any difference between the runs, and can by itself fail a check.", "Because of the f moments of Pa, none of the figures below is given as a value.", "They are fitted to E = −Σ J e·e over pairs of unit vectors, so a positive J favours parallel spins. There are 4 couplings, out to 7.3 Å, which take in those of longer bonds. Of the couplings, 1 is too small to tell from none, and taken as none. The model lacks a coupling between spins two steps apart along a row of neighbours, at 8.3 Å, which no order in a merely doubled cell can show. The fit misses the energies by 0.04 meV per spin, where those energies span 2.7 meV per spin. So large a misfit could hide weak couplings that matter, so the results are rough. The spins are Pa 1.0 μB, by the orders' net moments. Spin–orbit coupling is left out, and the functional describes the f moments of Pa badly, so what follows may be far from the truth.", "The chief couplings in meV, each with the first atom's number of such neighbours and how their spins lie: Pa–Pa −0.52 (2 at 4.13 Å, opposed), −0.78 (2 at 5.31 Å, opposed), +0.07 (4 at 6.73 Å, parallel).", "All of one atom's couplings add up to: Pa +2.91 meV. In such a sum each counts as positive where it favours this order. In the model, parallel spins lie 2.6 meV per spin above this order, with the structure held.", "In the model this order is stable against every small turn, so no spiral, canting or other order lies lower. But the coupling that the model lacks, two steps along a row, can turn such an order into a spiral, and usually lowers the ordering temperature. So a spiral isn't ruled out for the crystal.", "In a classical Monte Carlo (UppASD) it orders at 4.9 K, against 11 K in mean field. In one direction its order has next to no stiffness, since its layers or chains are hardly coupled or since couplings cancel, and a lone layer or chain of such spins never quite orders. So the Monte Carlo's figure is only an estimate: the temperature at which the order spreads across the finite sample that was simulated, or across one of its layers. Whether and where the real crystal orders would depend on its anisotropy and on quantum fluctuations, which are left out. The Curie–Weiss temperature is −9.0 K for these classical spins.", "Magnons, by UppASD's linear spin-wave theory without anisotropy: their band is 6.3 meV wide, and long waves travel at 3.6 km/s in the fastest direction. The long waves' speed in the slowest direction couldn't be settled.", "The remaining notes are on the crystal's structure and ground state.", "The ground state's moments on protactinium are the spins alone, without the orbital moments that spin–orbit coupling brings. The real moments on protactinium, and their order, may be quite different, or they may vanish."]}, "run_times": {"this_property": ["r²SCAN+rVV10 single point, 10 runs (spin-polarised): from 13 s (12 atoms, 81 k-points) to 42 s (24 atoms, 36 k-points) on 16 vCPUs, summing to 4.3 min.", "r²SCAN+rVV10 single point (12 atoms, 81 k-points, spin-polarised): 40 s on 4 vCPUs (Intel Xeon).", "r²SCAN+rVV10 single point (24 atoms, 40 k-points, spin-polarised): 2.6 min on 16 vCPUs (Intel Xeon).", "UppASD, classical Heisenberg Monte Carlo temperature scan with the model's ground state and spin waves (4 spins and 16 couplings per cell, supercells of some thousands of spins): 23 s on 16 vCPUs (Intel Xeon).", "Together these used 2.0 vCPU-hours."]}}